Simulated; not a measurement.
{"formula": "BaZrV2O8", "space_group": "P-3m1", "property": "Seebeck coefficient against doping and temperature", "of": {"carriers": "holes"}, "method": {"name": "Boltzmann equation at a constant relaxation time, on r²SCAN's bands with spin–orbit coupling", "program": "The DFT code and BoltzTraP2 26.3.1", "known_error": "In our only tests with gaps over 1 eV in r²SCAN, on three oxides and TiCoSb, whose gaps reach 2.2 eV, it fell short of all 14 measured coefficients, typically by a third."}, "notes": ["BoltzTraP2 interpolated the bands from 60 k-points that symmetry leaves distinct, and misses further points near the edges by about 1 meV.", "Each mass is that of one parabolic band with as many holes and the same conductivity or Seebeck coefficient.", "While one sign of carrier conducts, the coefficient depends on how the relaxation time changes with energy, and not on its length. The second set of values has scattering in proportion to the density of states, which in doped crystals missed measurements by more, nearly always falling short, and sometimes had the wrong sign.", "Doping only moves the Fermi level in the static crystal's bands, which is crude at 10²¹ per cm³. Phonon drag and polarons are left out, and whether the crystal can be so doped or so heated isn't calculated.", "The remaining notes are on the crystal's structure and ground state.", "In our tests on thirteen oxides of pentavalent V, the gap in r²SCAN was from 13% narrower than the measured one to 30% wider, and more often wider."], "caution": "Some of these results are doubtful; see the notes after them.", "values": {"net_doping_per_cm3": [1e+18, 1e+19, 1e+20, 1e+21], "seebeck_coefficient_microvolt_per_K": {"300 K": [634, 436, 239, 87], "600 K": [734, 536, 340, 168], "900 K": [802, 604, 407, 221]}, "seebeck_coefficient_with_scattering_by_density_of_states_microvolt_per_K": {"300 K": [613, 415, 216, 14], "600 K": [670, 472, 273, 79], "900 K": [721, 523, 325, 133]}, "seebeck_coefficient_by_axis_microvolt_per_K": {"a": {"300 K": [632, 434, 237, 77], "600 K": [723, 525, 329, 154], "900 K": [791, 593, 396, 211]}, "c": {"300 K": [1008, 811, 614, 302], "600 K": [923, 724, 521, 288], "900 K": [900, 702, 502, 292]}}, "conductivity_over_relaxation_time_1e18_per_ohm_m_s": {"300 K": [0.013, 0.13, 1.2, 11], "600 K": [0.01, 0.1, 1.0, 8.8], "900 K": [0.0079, 0.079, 0.78, 7.1]}, "conductivity_over_relaxation_time_by_axis_1e18_per_ohm_m_s": {"a": {"300 K": [0.019, 0.19, 1.9, 15], "600 K": [0.015, 0.14, 1.4, 12], "900 K": [0.011, 0.11, 1.0, 9.3]}, "c": {"300 K": [0.0002, 0.0021, 0.024, 1.5], "600 K": [0.0017, 0.017, 0.18, 2.7], "900 K": [0.0025, 0.025, 0.26, 2.9]}}, "fermi_level_below_the_valence_band_top_eV": {"300 K": [-0.14, -0.08, -0.01, 0.1], "600 K": [-0.33, -0.21, -0.08, 0.06], "900 K": [-0.55, -0.37, -0.19, 0.01]}, "conductivity_mass_in_electron_masses": {"300 K": [2.2, 2.2, 2.3, 2.7], "600 K": [2.8, 2.8, 2.8, 3.2], "900 K": [3.6, 3.6, 3.6, 4.0]}, "seebeck_mass_in_electron_masses": {"300 K": [3.0, 3.0, 2.9, 3.1], "600 K": [3.2, 3.2, 3.3, 3.6], "900 K": [3.7, 3.7, 3.7, 3.8]}, "highest_power_factor_over_relaxation_time_1e10_W_per_m_K2_s": {"300 K": 8.2, "600 K": 25, "900 K": 35}, "doping_at_that_power_factor_per_cm3": {"300 K": 3e+20, "600 K": 1e+21, "900 K": 1e+21}, "seebeck_coefficient_at_that_power_factor_microvolt_per_K": {"300 K": 161, "600 K": 168, "900 K": 221}, "gap_of_these_bands_eV": 3.42}, "structure": {"cell": {"a": 5.627, "c": 7.311}, "sites": [["Ba", "1a", 0, 0, 0], ["Zr", "1b", 0, 0, 0.5], ["V", "2d", "1/3", "2/3", 0.2462], ["O", "2d", "1/3", "2/3", 0.0217], ["O", "6i", 0.1648, 0.8352, 0.3196]], "relaxed_in": "r²SCAN", "starting_structure": "a calculated one, made by putting other elements into a structure from the Materials Project or the Crystallography Open Database and relaxing it with the learned potential PET-OMat"}, "ground_state": {"method": "r²SCAN", "program": "dft", "energy_above_hull_meV_per_atom": 0, "magnetic_order": "none"}, "notes_on_the_results": {"notes": ["The bands have a gap of 3.42 eV, against a gap of 3.44 eV without spin–orbit coupling.", "Within 0.3 eV of their top, the valence bands have maxima at Γ (one valley), at M (3 valleys, 0.13 eV lower), at a point near k = (0, 0.14, 0.29) (one valley, 0.21 eV lower) and at A (one valley, 0.28 eV lower). Here k is in the reciprocal axes of the conventional cell. Valleys with a barrier of under 15 meV between them count as one.", "The values without an axis are for grains of all orientations side by side. It can conduct under 5% as well along c as it does at best, so the coefficient there is of little use.", "The highest power factor is sought among the dopings of 10¹⁷ to 10²¹ per cm³ that give the coefficient the carriers' own sign, and leave the Fermi level within 0.5 eV of the gap. At 600 and 900 K it is still rising at one of those limits."]}, "run_times": {"this_property": ["r²SCAN+SOC single point with band energies, 2 runs (12 atoms, 4×4×4 k-mesh): 11 s (bands at 31 k-points) and 11 s (bands at 49 k-points) on 16 vCPUs (AMD EPYC).", "BoltzTraP2, band interpolation and Boltzmann transport (12 atoms, 13 bands, 60 irreducible k-points): 5 s on 4 vCPUs (AMD EPYC).", "BoltzTraP2, band interpolation and search for valleys (12 atoms, 13 bands, 60 irreducible k-points): 3 s on 4 vCPUs (AMD EPYC).", "Together these used 6.4 vCPU-minutes."]}}